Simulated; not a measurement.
{"formula": "Ag2PdAuI6", "space_group": "P-1", "property": "magnetic ground state among collinear orders", "method": {"name": "r²SCAN+rVV10", "program": "dft", "known_error": "On insulators without a U in our tests, it told rightly whether a magnet has a net moment or is an antiferromagnet in 124 of 135, missed measured ordered moments by 0.4 μB on average, and gave an order to 9 of 22 that really have none. Its competing phases and elements may have used any of our builds. Put on one zero, their energies agreed within 0.13 meV per atom in nine of ten, but about one magnetic run in fifty ended in another state."}, "notes": ["The moments are spins alone, and a site's is that within a sphere whose radius is about 0.4 of its atom's shortest bond.", "A label such as I1 counts that element's sites, in the structure's order.", "The values with spin–orbit coupling rest on a further run, with no atom moved and the spins started along c. All the others leave it out."], "caution": "Some of these results are doubtful; see the notes after them.", "values": {"magnetic_order": "antiferromagnetic", "kind_of_order_is_decided_in_this_method": true, "net_moment_μB_per_formula_unit": 0.0, "site_moments_μB": {"Au": [0.19, -0.19], "I1": [0.08, -0.08], "I2": [0.04, -0.04]}, "with_spin_orbit": {"sizes_of_spin_moments_μB": {"Au": 0.18}}, "without_it_on_the_same_k_points": {"sizes_of_spin_moments_μB": {"Au": 0.18}}, "list_of_orders": [{"order": "spins opposed in none of the Au–Au pairs at 7.02 Å, none at 7.27 Å and all at 7.59 Å", "energy_meV_per_magnetic_atom": -11.1}, {"order": "the ground state's order (spins opposed in all of the Au–Au pairs at 7.02 Å, none at 7.27 Å and none at 7.59 Å)", "energy_meV_per_magnetic_atom": -11.1}, {"order": "spins opposed in none of the Au–Au pairs at 7.02 Å, all at 7.27 Å and all at 7.59 Å", "energy_meV_per_magnetic_atom": -5.6}, {"order": "spins opposed in all of the Au–Au pairs at 7.02 Å, all at 7.27 Å and all at 7.59 Å", "energy_meV_per_magnetic_atom": -3.1}, {"order": "parallel spins", "energy_meV_per_magnetic_atom": 0}]}, "structure": {"cell": {"a": 7.021, "b": 7.267, "c": 7.595, "alpha": 97.09, "beta": 102.87, "gamma": 117.65}, "sites": [["Ag", "2i", 0.3715, 0.6751, 0.985], ["Pd", "1a", 0, 0, 0], ["Au", "1h", 0.5, 0.5, 0.5], ["I", "2i", 0.0739, 0.3544, 0.2157], ["I", "2i", 0.2603, 0.291, 0.7168], ["I", "2i", 0.3633, 0.0222, 0.2217]], "relaxed_in": "r²SCAN+rVV10", "starting_structure": "a calculated one from the Alexandria database"}, "ground_state": {"method": "r²SCAN+rVV10", "program": "dft", "energy_above_hull_meV_per_atom": 43}, "notes_on_the_results": {"notes": ["By their coarse meshes of k-points, the list's energies can be several meV off.", "Spins are opposed in all of the Au–Au pairs at 7.02 Å and in none at 7.27 Å. The spins form alternating (100) layers, 5.9 Å apart.", "This is the lowest state found from ten collinear starts. The list's distances and energies, per Au, are from rougher runs with fewer k-points, on the structure relaxed from parallel spins. With the full k-points, and relaxed only where that promised a gain, this state lies 11.9 meV per Au below parallel spins. Relaxing this order promised next to no gain, so its structure is the one to which the parallel start relaxed. The list leaves out further states, from +1.8 up.", "In r²SCAN+rVV10, a gap as narrow as this crystal's is often half the real one, or less."]}}